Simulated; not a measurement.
{"formula": "V2O5", "space_group": "Pmmn", "property": "point defect", "of": {"defect": "V vacancy"}, "method": {"name": "r²SCAN+rVV10 supercell at one k-point, searched from several starting structures in PBEsol, corrected for its size, and set against HSE06's band edges", "program": "VASP 6.6.1, with our DFT code for the band edges and the permittivity, and pydefect 0.10.1 for the correction", "known_error": "This sort of defect wasn't checked systematically, but donors' levels deeper than 0.1 eV were 0.4 eV from measured ones on average, and anion vacancies' 0.6 eV; formation energies were 0.5 eV off for Schottky and Frenkel pairs, nearly all in halides, and a like calculation of neutral oxygen vacancies was 0.8 eV off."}, "notes": ["Charges from +3 to −5 were calculated, in a supercell of 112 atoms whose images lie 11.0 Å apart. There, at one mean-value k-point, away from Γ, VASP relaxed 61 defect structures with PBEsol, and then, with r²SCAN+rVV10, the best at each charge that the defect held. A relaxation stops, often at its first step in the second functional, once it is predicted to gain under 4 meV more in the first or 8 meV in the second, and that gain is counted. One that runs out of steps may have up to 50 meV left. The size correction (after Kumagai and Oba) uses a static permittivity of 5 to 27 by axis.", "At a charge of −3 or above, the vacancy's holes can bond the anions around it in many ways. So further starting structures brought those anions together, or moved one towards the empty site. The most promising new structures, if any, were also relaxed in r²SCAN+rVV10, and count where it finds them clearly lower. A still lower one isn't ruled out.", "Each charge's spin was chosen at a k-point that splits degenerate levels, and in PBEsol unless another came close there, so a higher one may be the true one. Only the nearest neighbours are listed, so longer bonds may be left out.", "The remaining notes are on the crystal's structure and ground state.", "A real form can lie above another if it is made at high pressure or temperature. DFT can also misrank two forms, as r²SCAN puts rutile above anatase, and hcp Co above bcc.", "In our tests on thirteen oxides of pentavalent V, the gap in r²SCAN was from 13% narrower than the measured one to 30% wider, and more often wider."], "caution": "Some of these results are doubtful; see the notes after them.", "structure": {"origin_choice": 2, "cell": {"a": 3.535, "b": 11.563, "c": 4.222}, "sites": [["V", "4e", 0.25, 0.1018, 0.1119], ["O", "2a", 0.25, 0.25, 0.0065], ["O", "4e", 0.25, 0.1032, 0.4852], ["O", "4e", 0.25, 0.5687, 0.9962]], "relaxed_in": "r²SCAN+rVV10", "starting_structure": "a measured one from the Crystallography Open Database"}, "values": {"stable_charges": null, "transition_levels": null, "formation_energy_with_fermi_level_at_valence_band_top_eV": null, "formation_energy_with_fermi_level_in_mid_gap_eV": null}, "ground_state": {"method": "r²SCAN+rVV10", "program": "our DFT code", "energy_above_hull_meV_per_atom": 13, "magnetic_order": "none"}, "notes_on_the_results": {"notes": ["The band edges are HSE06's, by our DFT code, 3.3 eV apart. Aligned by the mean electrostatic potential, HSE06's valence-band top lies 0.66 eV below r²SCAN+rVV10's, and its conduction-band bottom 0.59 eV above r²SCAN+rVV10's, whose gap is 2.01 eV with the supercell's settings. Unless it is said below, a deep level stays put while those edges move, so its depth changes by that edge's shift.", "The defect's levels aren't settled, since at a charge of −3 a run didn't finish or didn't settle.", "The study goes on without counting those runs of the defect, so none of the numbers below is settled. That leaves no calculated state at a charge of −3, though one there may be stable. It may lie far lower, so any formation energy below may be far too high, and any charge beyond those that were calculated is a guess. As the Fermi level rises through the gap, the defect's charge goes from +3 to +2, then −1, then −2, then −4. (+3/+2) lies 0.88 eV above the valence-band top and 2.38 eV below the conduction-band bottom. (+2/−1) lies 1.35 eV above the valence-band top and 1.91 eV below the conduction-band bottom. It takes more than one electron at once (negative U), and there the charge +1 lies 0.39 eV higher and 0 lies 0.04 eV higher. (−1/−2) lies 2.60 eV above the valence-band top and 0.67 eV below the conduction-band bottom. (−2/−4) isn't settled: at a charge of −3, a state that holds its hole may be missing. Whatever that state's energy, the charges −2 and −4 cross 3.11 eV above the valence-band top and 0.15 eV below the conduction-band bottom. The charge of −2 may not be stable at all, since the state at a charge of −3 may lie lower.", "At a charge of −4, with one unpaired electron and 89% of the atoms' spin on two O, one O atom nearby moves 2.7 Å away from the site, and then has 2 V at 1.90 Å and 2 O at 1.92 to 2.30 Å. At a charge of −2, with one unpaired electron and 91% of the atoms' spin on two O and one V, one O atom nearby moves 1.1 Å, and then has 1 O at 1.28 Å. At a charge of −1, with two unpaired electrons and 94% of the atoms' spin on two O, one O atom nearby moves 1.2 Å, and then has 1 O at 1.21 Å. At a charge of +2, with one unpaired electron and 95% of the atoms' spin on two O, one O atom nearby moves 2.6 Å towards the site, and then has 1 V at 1.57 Å, while 2 other O atoms move 1.3 to 2.1 Å, and 4 atoms have between them formed 2 O–O bonds of 1.25 to 1.33 Å. At a charge of +3, one O atom nearby moves 2.5 Å towards the site, and then has 1 V at 1.57 Å, while 2 other O atoms move 1.4 to 2.1 Å, and 4 atoms have between them formed 2 O–O bonds of 1.21 to 1.27 Å.", "Formation energy, not settled: 5.09 eV with the Fermi level in mid-gap (1.79 eV at the valence-band top and 2.49 eV at the conduction-band bottom), under the conditions of growth that favour the defect most, with a chemical potential, counted from the element at 0 K, of −5.98 eV for V, in equilibrium with solid V₃O₇ from the Materials Project.", "At a charge of +1 the defect can capture a hole from the valence-band top, which frees 1.74 eV. Its luminescence isn't settled, since with the atoms held the charge of +2 didn't stay on the defect, so these numbers are only for information. The atoms then rearrange, by 15.3 amu^½ Å in mass-weighted distance, and give 1.41 eV to phonons, so the emission peaks at 0.33 eV. Of that relaxation, 0.32 eV is the correction for the cell's size, mostly for the ions' polarisation beyond it. The motion and its forces are only those within the cell. An atom moves by 1.5 Å or more, so that distance is too long if a like site lies nearer. By the forces that set off that motion, the phonons' mean energy is 11 meV, and so the Huang–Rhys factor is 133. That makes the band 0.29 eV wide at half its height in the cold, and 0.64 eV at 300 K. The two states' parabolas cross 0.02 eV up, which is the classical barrier to capture without light. Any error in HSE06's gap passes into these energies. This capture is at the level (+2/+1), 1.74 eV above the valence-band top and 1.53 eV below the conduction-band bottom. That isn't among the levels above, since the state at a charge of +1 misses being stable by 0.39 eV where it comes nearest. In that state, one O atom nearby moves 1.4 Å towards the site, and then has 2 O at 1.31 to 1.54 Å, while 2 other O atoms move 0.9 to 1.2 Å towards the site, and 4 atoms have between them formed 3 O–O bonds of 1.31 to 1.55 Å.", "The remaining notes are on the crystal's structure and ground state.", "The crystal's relaxation began in space group Pmn2_1 with 14 atoms in the primitive cell, and ended within 0.03 Å of the higher symmetry of space group Pmmn.", "The crystal lies 13 meV per atom above another structure of this formula, one from our own calculations in space group P4/n."]}, "run_times": {"this_property": ["Our DFT code, r²SCAN single point, 2 runs (14 atoms): 6 s (48 k-points) and 9 s (224 k-points) on 4 vCPUs (AMD EPYC).", "Our DFT code, r²SCAN single point with band energies (14 atoms, 48 k-points, bands at 97 k-points): 7 s on 16 vCPUs (AMD EPYC).", "Our DFT code, r²SCAN single point with band energies, 3 runs (14 atoms): from 8 s (48 k-points, bands at 31 k-points) to 9 s (120 k-points, bands at 4 k-points) on 4 vCPUs (AMD EPYC), summing to 25 s.", "Our DFT code, HSE06 single point with band energies (14 atoms, 64 k-points, bands at 3 k-points): 49 s on 16 vCPUs (AMD EPYC).", "Our DFT code, r²SCAN DFPT Γ-point phonons, permittivity and Born charges with their ground state (14 atoms, 100 k-points, further k-points of its own for the field's response): 31 s on 16 vCPUs (AMD EPYC).", "pydefect, finite-size charge corrections, 67 runs: 2 to 5 s each on 4 vCPUs, summing to 2.9 min.", "Its runs, timed or not, include those on the perfect crystal, and any on an element, but not those behind its hull of competing phases."]}}